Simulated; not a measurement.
{"material": "amorphous Al₀.₉Sr₀.₁O₁.₄₅ on Si", "family": "amorphous insulators on silicon, germanium and other cubic channels", "design": {"channel": "Si", "host": "Al", "guest": "Sr", "share": 0.1, "nitrogen": 0}, "what": "one cell of amorphous Al₀.₉Sr₀.₁O₁.₄₅", "formula": "Al44Sr5O71", "method": "Quenched from the melt with the learned potential PET-MAD, which also gave the vibrations, and relaxed with its cell in r²SCAN (our DFT code). The gap with vibrations is from one snapshot, so its difference from the gap at rest is noisy. A gap is at Γ. It passes over one filled level for every 20 anions, and up to as many empty ones that are spread over fewer than ten atoms. Our DFT code is version 0.2.0, and VASP is version 6.6.1, in our patched build r10. PET-MAD gives forces in two ways, as the gradient of its energy and by a quicker direct prediction, which needn't agree with it. This cell was quenched with the gradient, and the glasses in the method's own check against measurements with the direct forces. The optical permittivity is from r²SCAN in VASP.", "check_against_measurements": {"summary": "This method failed its check, against internal photoemission from one group on 12 channels and photoemission from seven groups on silicon. Between channels, a change in the insulator's conduction edge over the channel's valence edge was 0.68 eV off (root mean square), where 0.5 was allowed and predicting no change gives 0.70. A change of insulator was 0.69 eV off for electrons, against 0.64, and 0.87 for holes, against 0.92. Without silica, both were about twice as far off as predicting no change. Against internal photoemission, the conduction edges of insulators other than silica lay 0.5 eV too low on silicon, on average, and 0.5 eV too high on germanium. Barriers for holes were 0.7 eV too high on average, and Al₂O₃'s and HfO₂'s on silicon 0.9 to 2.3 eV too high. Nine of the alloy channels weren't compared, SiGe among them. The channel's gap, which the barrier for electrons subtracts, is unchecked, as are the density, the permittivity and the bonds.", "properties": {}}, "caveats": ["By our own rule, a cell is partly crystallised if its cations' strongest Bragg peak is over half a perfect crystal's. Glassy ones have 0.15 to 0.4 of it, and some lie between.", "The hybrid's gaps of these glasses can miss those of real films by about 2 eV either way. Silica's is 9.9 eV against a measured 8.9 (Afanas'ev and Stesmans, 2000)."], "quench_ps": 13.8, "partly_crystallised": false, "density_g_cm3": 2.942, "optical_permittivity_zz": 2.597, "gap_ev": {"r2scan": 4.256, "hse06": 5.332, "dielectric_dependent_pbe0": 7.399, "dielectric_dependent_pbe0_with_vibrations": 7.1}, "cations": {"Al": {"anions_around": 4.182, "median_bond_angstrom": 1.782}, "Sr": {"anions_around": 6.2, "median_bond_angstrom": 2.653}}, "largest_force_left_ev_angstrom": 0.058, "structure_from_learned_potential": {"lattice_angstrom": [[11.614, 0.0, 0.0], [0.0, 11.614, 0.0], [0.0, 0.0, 11.614]], "sites_fractional": [["Al", 0.9139, 0.6346, 0.0773], ["O", 0.2638, 0.5564, 0.0291], ["Al", 0.7282, 0.4266, 0.0546], ["O", 0.1384, 0.5069, 0.738], ["O", 0.3717, 0.459, 0.2478], ["O", 0.3175, 0.2178, 0.8568], ["O", 0.299, 0.795, 0.0959], ["Al", 0.8242, 0.2313, 0.3232], ["O", 0.1082, 0.4228, 0.9236], ["Al", 0.7826, 0.1759, 0.5474], ["O", 0.7806, 0.5721, 0.6886], ["Sr", 0.5123, 0.5556, 0.9203], ["O", 0.0176, 0.2385, 0.0751], ["O", 0.5267, 0.6736, 0.1295], ["Al", 0.886, 0.5506, 0.4637], ["O", 0.5232, 0.3279, 0.7479], ["O", 0.8375, 0.6909, 0.4762], ["O", 0.6269, 0.5649, 0.3394], ["O", 0.6928, 0.0529, 0.5933], ["O", 0.8182, 0.0346, 0.7998], ["O", 0.6771, 0.6703, 0.8651], ["O", 0.6328, 0.8723, 0.7605], ["O", 0.0171, 0.7061, 0.7073], ["O", 0.8142, 0.1308, 0.212], ["O", 0.5893, 0.4502, 0.1215], ["Al", 0.3433, 0.1881, 0.0069], ["Al", 0.199, 0.6874, 0.0758], ["O", 0.9692, 0.2991, 0.3064], ["Al", 0.7565, 0.9929, 0.1025], ["Al", 0.7423, 0.9574, 0.7007], ["Al", 0.9751, 0.8521, 0.6966], ["Sr", 0.6941, 0.238, 0.8426], ["Al", 0.8781, 0.1844, 0.0852], ["O", 0.7044, 0.2296, 0.4245], ["Sr", 0.8814, 0.8642, 0.3552], ["O", 0.1969, 0.6922, 0.8538], ["Al", 0.492, 0.316, 0.6009], ["Al", 0.6305, 0.5847, 0.1861], ["O", 0.5524, 0.8056, 0.3657], ["O", 0.3476, 0.4698, 0.8369], ["O", 0.7928, 0.2933, 0.0342], ["Al", 0.5322, 0.7939, 0.6746], ["Al", 0.4764, 0.3674, 0.1843], ["O", 0.9314, 0.7181, 0.2061], ["Al", 0.4487, 0.792, 0.0942], ["O", 0.9025, 0.151, 0.4516], ["O", 0.7216, 0.9115, 0.2242], ["O", 0.5452, 0.3072, 0.3038], ["Al", 0.1953, 0.966, 0.6649], ["O", 0.8296, 0.8419, 0.6497], ["Al", 0.046, 0.6655, 0.2894], ["O", 0.9819, 0.8625, 0.8514], ["O", 0.271, 0.9347, 0.7994], ["O", 0.7772, 0.4503, 0.4902], ["Al", 0.0788, 0.5879, 0.6293], ["Al", 0.7879, 0.5592, 0.8426], ["Al", 0.7723, 0.7012, 0.6116], ["Al", 0.3571, 0.0704, 0.8033], ["Al", 0.0554, 0.3835, 0.0539], ["Al", 0.6565, 0.4103, 0.3961], ["O", 0.8896, 0.0432, 0.0317], ["O", 0.8998, 0.4232, 0.7883], ["Al", 0.2172, 0.53, 0.8743], ["Al", 0.1921, 0.7695, 0.4794], ["Al", 0.047, 0.3898, 0.7839], ["O", 0.1727, 0.6162, 0.2178], ["O", 0.7678, 0.8747, 0.9825], ["O", 0.9734, 0.5395, 0.3429], ["O", 0.9032, 0.6298, 0.9185], ["O", 0.6432, 0.0669, 0.0361], ["O", 0.5023, 0.1815, 0.5282], ["O", 0.1724, 0.6229, 0.5166], ["O", 0.539, 0.4174, 0.5024], ["O", 0.099, 0.2696, 0.7196], ["O", 0.699, 0.453, 0.9088], ["O", 0.5244, 0.8462, 0.9703], ["O", 0.9685, 0.4975, 0.578], ["O", 0.4821, 0.9051, 0.5745], ["Sr", 0.2519, 0.9645, 0.2267], ["Al", 0.562, 0.1844, 0.3868], ["O", 0.1053, 0.1173, 0.2892], ["Al", 0.044, 0.1994, 0.4022], ["Al", 0.2518, 0.4895, 0.1682], ["Al", 0.1336, 0.2099, 0.1736], ["O", 0.2931, 0.8567, 0.4009], ["O", 0.7851, 0.2812, 0.6504], ["Al", 0.5829, 0.9256, 0.2771], ["Al", 0.5181, 0.992, 0.0233], ["O", 0.1538, 0.2523, 0.483], ["O", 0.1655, 0.3651, 0.1612], ["O", 0.0595, 0.7055, 0.0271], ["O", 0.5433, 0.0438, 0.3547], ["O", 0.4029, 0.0557, 0.9589], ["O", 0.4766, 0.9279, 0.1641], ["O", 0.2662, 0.0976, 0.6574], ["O", 0.4273, 0.7316, 0.7585], ["O", 0.3353, 0.328, 0.63], ["Al", 0.9162, 0.4317, 0.2553], ["Al", 0.8777, 0.9545, 0.9114], ["O", 0.495, 0.075, 0.7434], ["O", 0.0515, 0.9566, 0.6278], ["Al", 0.0311, 0.714, 0.8739], ["O", 0.6252, 0.715, 0.5777], ["Al", 0.8374, 0.4277, 0.6441], ["O", 0.9608, 0.4814, 0.1169], ["Al", 0.5718, 0.6669, 0.439], ["Al", 0.6565, 0.8099, 0.9027], ["Al", 0.426, 0.8248, 0.4554], ["Al", 0.2045, 0.2354, 0.6216], ["O", 0.0748, 0.7826, 0.3816], ["O", 0.773, 0.3808, 0.2745], ["O", 0.7659, 0.5729, 0.1124], ["O", 0.4271, 0.291, 0.0688], ["O", 0.4263, 0.6732, 0.4814], ["Al", 0.5308, 0.0508, 0.6027], ["Sr", 0.3288, 0.4865, 0.4616], ["O", 0.2407, 0.1373, 0.1025], ["Al", 0.288, 0.7839, 0.7666], ["Al", 0.3749, 0.3367, 0.7827], ["O", 0.2349, 0.8208, 0.621]]}, "structure_after_r2scan": {"lattice_angstrom": [[11.686, -0.209, 0.142], [-0.209, 11.342, 0.154], [0.142, 0.154, 11.767]], "sites_fractional": [["Al", 0.915, 0.6389, 0.075], ["O", 0.2639, 0.5563, 0.0241], ["Al", 0.732, 0.4232, 0.0657], ["O", 0.1405, 0.5041, 0.733], ["O", 0.3667, 0.4573, 0.2457], ["O", 0.3162, 0.2163, 0.8576], ["O", 0.2978, 0.7975, 0.0905], ["Al", 0.8307, 0.2353, 0.3323], ["O", 0.1029, 0.4196, 0.9215], ["Al", 0.7773, 0.1815, 0.5507], ["O", 0.7834, 0.5738, 0.6971], ["Sr", 0.5048, 0.5286, 0.9391], ["O", 0.0147, 0.2313, 0.0823], ["O", 0.5243, 0.6699, 0.1307], ["Al", 0.8924, 0.5602, 0.464], ["O", 0.5224, 0.3316, 0.7465], ["O", 0.8488, 0.7032, 0.4789], ["O", 0.6331, 0.5675, 0.3375], ["O", 0.6913, 0.0518, 0.5955], ["O", 0.8199, 0.0395, 0.7963], ["O", 0.6574, 0.6614, 0.868], ["O", 0.6301, 0.8676, 0.7554], ["O", 0.0194, 0.7074, 0.7082], ["O", 0.83, 0.125, 0.2342], ["O", 0.5929, 0.4474, 0.1303], ["Al", 0.3393, 0.1914, 0.0075], ["Al", 0.1972, 0.6886, 0.063], ["O", 0.9752, 0.3092, 0.3143], ["Al", 0.744, 0.9663, 0.0787], ["Al", 0.744, 0.9581, 0.7013], ["Al", 0.9762, 0.8546, 0.6935], ["Sr", 0.7026, 0.2412, 0.8478], ["Al", 0.8737, 0.1744, 0.0988], ["O", 0.7042, 0.235, 0.4269], ["Sr", 0.8864, 0.8843, 0.3339], ["O", 0.193, 0.69, 0.8518], ["Al", 0.4976, 0.3204, 0.6004], ["Al", 0.6324, 0.5886, 0.1867], ["O", 0.5568, 0.7989, 0.3673], ["O", 0.3442, 0.4688, 0.835], ["O", 0.7934, 0.2874, 0.0482], ["Al", 0.5322, 0.7845, 0.6708], ["Al", 0.4724, 0.3644, 0.1893], ["O", 0.9388, 0.7298, 0.198], ["Al", 0.4452, 0.7874, 0.0956], ["O", 0.9021, 0.1616, 0.4634], ["O", 0.7167, 0.8991, 0.2099], ["O", 0.5369, 0.3014, 0.3065], ["Al", 0.1992, 0.9669, 0.6633], ["O", 0.8306, 0.8426, 0.6555], ["Al", 0.0509, 0.6785, 0.2812], ["O", 0.9841, 0.8676, 0.8464], ["O", 0.2673, 0.933, 0.7985], ["O", 0.7791, 0.4595, 0.4919], ["Al", 0.0797, 0.5901, 0.6297], ["Al", 0.7747, 0.5675, 0.8495], ["Al", 0.7738, 0.7018, 0.6093], ["Al", 0.3561, 0.069, 0.808], ["Al", 0.0514, 0.3816, 0.0545], ["Al", 0.6646, 0.4142, 0.398], ["O", 0.8796, 0.0356, 0.0321], ["O", 0.9029, 0.4047, 0.7839], ["Al", 0.2152, 0.5279, 0.8695], ["Al", 0.1931, 0.7779, 0.4753], ["Al", 0.0483, 0.3802, 0.783], ["O", 0.1709, 0.6195, 0.2087], ["O", 0.7627, 0.8648, 0.9644], ["O", 0.9755, 0.5512, 0.3411], ["O", 0.896, 0.633, 0.9173], ["O", 0.6432, 0.0626, 0.0283], ["O", 0.5059, 0.1802, 0.5328], ["O", 0.1671, 0.6279, 0.5106], ["O", 0.5439, 0.4261, 0.4991], ["O", 0.1061, 0.2606, 0.724], ["O", 0.7029, 0.4466, 0.9204], ["O", 0.5191, 0.8473, 0.9701], ["O", 0.9681, 0.5011, 0.5776], ["O", 0.4863, 0.9006, 0.5746], ["Sr", 0.2475, 0.9583, 0.2304], ["Al", 0.5633, 0.1806, 0.3906], ["O", 0.1033, 0.1198, 0.2999], ["Al", 0.0461, 0.208, 0.4089], ["Al", 0.2513, 0.4925, 0.1656], ["Al", 0.1302, 0.2084, 0.1774], ["O", 0.3051, 0.8591, 0.4008], ["O", 0.7696, 0.2865, 0.6502], ["Al", 0.5833, 0.9206, 0.2735], ["Al", 0.5117, 0.9937, 0.0233], ["O", 0.1574, 0.2648, 0.4857], ["O", 0.1616, 0.3665, 0.1577], ["O", 0.0581, 0.7039, 0.0188], ["O", 0.551, 0.0382, 0.3538], ["O", 0.3973, 0.0566, 0.964], ["O", 0.4764, 0.925, 0.1651], ["O", 0.2736, 0.1007, 0.654], ["O", 0.4229, 0.7281, 0.7569], ["O", 0.3397, 0.332, 0.6277], ["Al", 0.9214, 0.4393, 0.2575], ["Al", 0.8796, 0.9571, 0.9041], ["O", 0.4937, 0.0691, 0.7493], ["O", 0.0584, 0.9601, 0.6221], ["Al", 0.0291, 0.7141, 0.8692], ["O", 0.6275, 0.7068, 0.5776], ["Al", 0.838, 0.4303, 0.6485], ["O", 0.9613, 0.4837, 0.1162], ["Al", 0.5704, 0.655, 0.4437], ["Al", 0.6419, 0.805, 0.8953], ["Al", 0.4328, 0.822, 0.4563], ["Al", 0.208, 0.2363, 0.6211], ["O", 0.0867, 0.7986, 0.3677], ["O", 0.7784, 0.3841, 0.2781], ["O", 0.7682, 0.5778, 0.114], ["O", 0.4249, 0.2999, 0.0656], ["O", 0.4261, 0.6668, 0.4875], ["Al", 0.5313, 0.0479, 0.6108], ["Sr", 0.3181, 0.481, 0.4606], ["O", 0.2373, 0.1377, 0.1072], ["Al", 0.288, 0.7823, 0.762], ["Al", 0.3741, 0.3381, 0.7774], ["O", 0.2368, 0.8221, 0.6183]]}, "run_times": ["r²SCAN and HSE06 on the channel's crystal in our DFT code (8 atoms): 26 s on 16 vCPUs (Intel Xeon).", "melt and quench of the insulator on the channel with PET-MAD, 10 runs (234 atoms): 518 to 1,430 s each on 16 vCPUs (AMD EPYC, Intel Xeon).", "r²SCAN relaxation of the stack in our DFT code, 10 runs (234 atoms): 110 to 267 s each on 16 vCPUs (Intel Xeon).", "melt, quench and vibrations of the glass with PET-MAD, on its energy's gradient, 6 runs (120 atoms): 3,683 to 3,813 s each on 4 vCPUs (AMD EPYC).", "r²SCAN relaxation of the glass in our DFT code, 6 runs (120 atoms): 91 to 469 s each on 16 vCPUs (AMD EPYC, Intel Xeon).", "levels of the glass in our DFT code, once with HSE06 and twice with dielectric-dependent PBE0, 6 runs (120 atoms): 153 to 472 s each on 16 vCPUs (AMD EPYC, Intel Xeon)."]}